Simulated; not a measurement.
{"material": "amorphous Ta₀.₇Si₀.₃O₁.₇₁N₀.₄₃ on 4H-SiC", "family": "amorphous insulators on GaN and silicon carbide", "design": {"channel": "4H-SiC", "host": "Ta", "guest": "Si", "share": 0.3, "nitrogen": 0.2}, "what": "one periodic stack of amorphous Ta₀.₇Si₀.₃O₁.₇₁N₀.₄₃ and 4H-SiC(0001), with two interfaces", "formula": "Ta21C120H24N15O60Si129", "method": "Quenched from the melt with the learned potential PET-MAD, and partly relaxed in r²SCAN with the channel's inner planes held. The barriers use this stack's line-up, HSE06 edges for the channel, and dielectric-dependent PBE0 edges for the vibrating glass. The channel is two mirrored halves, whose backs are capped with hydrogen and face each other across a gap.", "check_against_measurements": {"summary": "Barriers for holes were compared with 18 photoemission values from three groups, mostly of simple oxides on GaN. A change of insulator within one group's values was 0.63 eV off, against 1.03 eV for predicting no change, but among the metal oxides alone it was hardly better than predicting no change. Barriers for electrons failed the same check (1.6 eV off, no better than no change), and oxynitrides, the interface's own dipole and the other properties are unchecked.", "properties": {"barrier for holes": {"bar": "missed, with an error in a change of 0.63 eV, where 0.5 was allowed and predicting no change gives 1.03", "least_change_taken_as_resolved": "0.65 eV"}}, "failed": {"barrier for electrons": "an error in a change of 1.63 eV, against a bar of 0.50 and 1.60 for predicting no change"}}, "known_limit": "Against 12 measured cases on GaN and SiC, ten of this method's conduction edges were within about 0.8 eV, as often high as low. MgO's was about 3 eV too low, and that of an oxide of Al and Ti 1.5 eV too high. So a change in the barrier for electrons between insulators was no better than predicting none.", "caveats": ["By our own rule, a cell is partly crystallised if its cations' strongest Bragg peak is over half a perfect crystal's. Glassy ones have 0.15 to 0.4 of it, and some lie between.", "The hybrid's gaps of these glasses can miss those of real films by about 2 eV either way. Silica's is 9.9 eV against a measured 8.9 (Afanas'ev and Stesmans, 2000), and MgO's barriers on GaN are 2.3 eV for holes and 0.1 for electrons, against a measured 1.2 and 2.8 (Supardan and colleagues, 2019)."], "quench_ps": 13.8, "partly_crystallised": false, "strongest_bragg_peak_of_the_cations": 0.241, "barriers_ev": {"electrons": 0.097, "holes": 1.649}, "r2scan_gap_at_one_k_point_ev": 2.384, "largest_force_left_ev_angstrom": 0.12, "structure_from_learned_potential": {"lattice_angstrom": [[9.228, 5.328, 0.0], [-9.228, 5.328, 0.0], [0.0, 0.0, 43.022]], "sites_fractional": [["Si", 0.0061, 0.5112, 0.6407], ["Si", 0.1611, 0.8385, 0.638], ["Si", 0.9986, 0.0045, 0.6352], ["Si", 0.1748, 0.339, 0.6378], ["Si", 0.334, 0.6688, 0.6357], ["Si", 0.3297, 0.1668, 0.636], ["Si", 0.5003, 0.5019, 0.6358], ["Si", 0.6672, 0.8376, 0.6365], ["Si", 0.4999, 0.0002, 0.6369], ["Si", 0.6611, 0.3316, 0.6387], ["Si", 0.8325, 0.6684, 0.6374], ["Si", 0.8365, 0.1706, 0.6357], ["C", 0.1674, 0.673, 0.6231], ["C", 0.3323, 0.0005, 0.623], ["C", 0.1667, 0.1702, 0.6215], ["C", 0.3358, 0.5041, 0.6213], ["C", 0.4997, 0.8348, 0.6219], ["C", 0.4983, 0.3335, 0.6223], ["C", 0.6676, 0.6695, 0.623], ["C", 0.8331, 0.0031, 0.6213], ["C", 0.6667, 0.169, 0.6228], ["C", 0.833, 0.4993, 0.6248], ["C", 0.9965, 0.8351, 0.6215], ["C", 0.0053, 0.3414, 0.625], ["Si", 0.1664, 0.6679, 0.5789], ["Si", 0.3328, 0.9995, 0.5787], ["Si", 0.1668, 0.1676, 0.5781], ["Si", 0.3336, 0.5004, 0.578], ["Si", 0.4997, 0.8335, 0.5782], ["Si", 0.4997, 0.3331, 0.5784], ["Si", 0.6672, 0.6674, 0.5786], ["Si", 0.8333, 0.0003, 0.5779], ["Si", 0.6665, 0.1673, 0.5786], ["Si", 0.8335, 0.4994, 0.5796], ["Si", 0.9993, 0.8333, 0.5782], ["Si", 0.0013, 0.3357, 0.5795], ["C", 0.1667, 0.5, 0.5639], ["C", 0.3333, 0.8333, 0.5639], ["C", 0.1667, 1.0, 0.5639], ["C", 0.3333, 0.3333, 0.5639], ["C", 0.5, 0.6667, 0.5639], ["C", 0.5, 0.1667, 0.5639], ["C", 0.6667, 0.5, 0.5639], ["C", 0.8333, 0.8333, 0.5639], ["C", 0.6667, 1.0, 0.5639], ["C", 0.8333, 0.3333, 0.5639], ["C", 0.0, 0.6667, 0.5639], ["C", 0.0, 0.1667, 0.5639], ["Si", 0.1667, 0.5, 0.5199], ["Si", 0.3333, 0.8333, 0.5199], ["Si", 0.1667, 1.0, 0.5199], ["Si", 0.3333, 0.3333, 0.5199], ["Si", 0.5, 0.6667, 0.5199], ["Si", 0.5, 0.1667, 0.5199], ["Si", 0.6667, 0.5, 0.5199], ["Si", 0.8333, 0.8333, 0.5199], ["Si", 0.6667, 1.0, 0.5199], ["Si", 0.8333, 0.3333, 0.5199], ["Si", 0.0, 0.6667, 0.5199], ["Si", 0.0, 0.1667, 0.5199], ["C", 0.1667, 0.6667, 0.5053], ["C", 0.3333, 0.0, 0.5053], ["C", 0.1667, 0.1667, 0.5053], ["C", 0.3333, 0.5, 0.5053], ["C", 0.5, 0.8333, 0.5053], ["C", 0.5, 0.3333, 0.5053], ["C", 0.6667, 0.6667, 0.5053], ["C", 0.8333, 0.0, 0.5053], ["C", 0.6667, 0.1667, 0.5053], ["C", 0.8333, 0.5, 0.5053], ["C", 0.0, 0.8333, 0.5053], ["C", 0.0, 0.3333, 0.5053], ["Si", 0.1667, 0.6667, 0.4614], ["Si", 0.3333, 0.0, 0.4614], ["Si", 0.1667, 0.1667, 0.4614], ["Si", 0.3333, 0.5, 0.4614], ["Si", 0.5, 0.8333, 0.4614], ["Si", 0.5, 0.3333, 0.4614], ["Si", 0.6667, 0.6667, 0.4614], ["Si", 0.8333, 0.0, 0.4614], ["Si", 0.6667, 0.1667, 0.4614], ["Si", 0.8333, 0.5, 0.4614], ["Si", 0.0, 0.8333, 0.4614], ["Si", 0.0, 0.3333, 0.4614], ["C", 1.0, 0.5, 0.4469], ["C", 0.1667, 0.8333, 0.4469], ["C", 0.0, 0.0, 0.4469], ["C", 0.1667, 0.3333, 0.4469], ["C", 0.3333, 0.6667, 0.4469], ["C", 0.3333, 0.1667, 0.4469], ["C", 0.5, 0.5, 0.4469], ["C", 0.6667, 0.8333, 0.4469], ["C", 0.5, 1.0, 0.4469], ["C", 0.6667, 0.3333, 0.4469], ["C", 0.8333, 0.6667, 0.4469], ["C", 0.8333, 0.1667, 0.4469], ["Si", 1.0, 0.5, 0.4029], ["Si", 0.1667, 0.8333, 0.4029], ["Si", 0.0, 0.0, 0.4029], ["Si", 0.1667, 0.3333, 0.4029], ["Si", 0.3333, 0.6667, 0.4029], ["Si", 0.3333, 0.1667, 0.4029], ["Si", 0.5, 0.5, 0.4029], ["Si", 0.6667, 0.8333, 0.4029], ["Si", 0.5, 1.0, 0.4029], ["Si", 0.6667, 0.3333, 0.4029], ["Si", 0.8333, 0.6667, 0.4029], ["Si", 0.8333, 0.1667, 0.4029], ["C", 0.1667, 0.6667, 0.3882], ["C", 0.3333, 0.0, 0.3882], ["C", 0.1667, 0.1667, 0.3882], ["C", 0.3333, 0.5, 0.3882], ["C", 0.5, 0.8333, 0.3882], ["C", 0.5, 0.3333, 0.3882], ["C", 0.6667, 0.6667, 0.3882], ["C", 0.8333, 0.0, 0.3882], ["C", 0.6667, 0.1667, 0.3882], ["C", 0.8333, 0.5, 0.3882], ["C", 0.0, 0.8333, 0.3882], ["C", 0.0, 0.3333, 0.3882], ["H", 0.1667, 0.6667, 0.3633], ["H", 0.3333, 0.0, 0.3633], ["H", 0.1667, 0.1667, 0.3633], ["H", 0.3333, 0.5, 0.3633], ["H", 0.5, 0.8333, 0.3633], ["H", 0.5, 0.3333, 0.3633], ["H", 0.6667, 0.6667, 0.3633], ["H", 0.8333, 0.0, 0.3633], ["H", 0.6667, 0.1667, 0.3633], ["H", 0.8333, 0.5, 0.3633], ["H", 0.0, 0.8333, 0.3633], ["H", 0.0, 0.3333, 0.3633], ["Si", 0.0039, 0.5043, 0.0], ["Si", 0.1562, 0.8269, 0.9989], ["Si", 0.9972, 0.0011, 0.9981], ["Si", 0.1664, 0.338, 0.9986], ["Si", 0.3353, 0.6803, 0.0006], ["Si", 0.3376, 0.1686, 0.9987], ["Si", 0.5045, 0.5051, 0.9981], ["Si", 0.6603, 0.8408, 0.9991], ["Si", 0.5042, 0.0073, 0.0034], ["Si", 0.6671, 0.3382, 0.9999], ["Si", 0.8298, 0.6722, 0.0018], ["Si", 0.837, 0.1754, 0.9997], ["C", 0.1653, 0.6694, 0.0154], ["C", 0.3286, 0.9979, 0.0136], ["C", 0.1677, 0.1693, 0.0119], ["C", 0.3351, 0.5061, 0.0119], ["C", 0.5003, 0.8397, 0.0171], ["C", 0.5, 0.3366, 0.0144], ["C", 0.6632, 0.6733, 0.0147], ["C", 0.8331, 0.0049, 0.013], ["C", 0.6713, 0.1752, 0.0154], ["C", 0.8346, 0.5041, 0.0142], ["C", 0.9986, 0.8385, 0.0148], ["C", 0.0023, 0.3379, 0.0153], ["Si", 0.1663, 0.6672, 0.0588], ["Si", 0.3316, 0.999, 0.0581], ["Si", 0.1668, 0.167, 0.0574], ["Si", 0.3338, 0.501, 0.0574], ["Si", 0.5002, 0.8339, 0.0596], ["Si", 0.5, 0.334, 0.0582], ["Si", 0.6655, 0.6678, 0.0583], ["Si", 0.8333, 0.0006, 0.0578], ["Si", 0.6682, 0.1687, 0.0589], ["Si", 0.8335, 0.5002, 0.0583], ["Si", 0.0, 0.8347, 0.0585], ["Si", 0.0005, 0.3342, 0.0586], ["C", 0.1667, 0.5, 0.073], ["C", 0.3333, 0.8333, 0.073], ["C", 0.1667, 1.0, 0.073], ["C", 0.3333, 0.3333, 0.073], ["C", 0.5, 0.6667, 0.073], ["C", 0.5, 0.1667, 0.073], ["C", 0.6667, 0.5, 0.073], ["C", 0.8333, 0.8333, 0.073], ["C", 0.6667, 1.0, 0.073], ["C", 0.8333, 0.3333, 0.073], ["C", 0.0, 0.6667, 0.073], ["C", 0.0, 0.1667, 0.073], ["Si", 0.1667, 0.5, 0.117], ["Si", 0.3333, 0.8333, 0.117], ["Si", 0.1667, 1.0, 0.117], ["Si", 0.3333, 0.3333, 0.117], ["Si", 0.5, 0.6667, 0.117], ["Si", 0.5, 0.1667, 0.117], ["Si", 0.6667, 0.5, 0.117], ["Si", 0.8333, 0.8333, 0.117], ["Si", 0.6667, 1.0, 0.117], ["Si", 0.8333, 0.3333, 0.117], ["Si", 0.0, 0.6667, 0.117], ["Si", 0.0, 0.1667, 0.117], ["C", 0.1667, 0.6667, 0.1317], ["C", 0.3333, 0.0, 0.1317], ["C", 0.1667, 0.1667, 0.1317], ["C", 0.3333, 0.5, 0.1317], ["C", 0.5, 0.8333, 0.1317], ["C", 0.5, 0.3333, 0.1317], ["C", 0.6667, 0.6667, 0.1317], ["C", 0.8333, 0.0, 0.1317], ["C", 0.6667, 0.1667, 0.1317], ["C", 0.8333, 0.5, 0.1317], ["C", 0.0, 0.8333, 0.1317], ["C", 0.0, 0.3333, 0.1317], ["Si", 0.1667, 0.6667, 0.1756], ["Si", 0.3333, 0.0, 0.1756], ["Si", 0.1667, 0.1667, 0.1756], ["Si", 0.3333, 0.5, 0.1756], ["Si", 0.5, 0.8333, 0.1756], ["Si", 0.5, 0.3333, 0.1756], ["Si", 0.6667, 0.6667, 0.1756], ["Si", 0.8333, 0.0, 0.1756], ["Si", 0.6667, 0.1667, 0.1756], ["Si", 0.8333, 0.5, 0.1756], ["Si", 0.0, 0.8333, 0.1756], ["Si", 0.0, 0.3333, 0.1756], ["C", 1.0, 0.5, 0.1901], ["C", 0.1667, 0.8333, 0.1901], ["C", 0.0, 0.0, 0.1901], ["C", 0.1667, 0.3333, 0.1901], ["C", 0.3333, 0.6667, 0.1901], ["C", 0.3333, 0.1667, 0.1901], ["C", 0.5, 0.5, 0.1901], ["C", 0.6667, 0.8333, 0.1901], ["C", 0.5, 1.0, 0.1901], ["C", 0.6667, 0.3333, 0.1901], ["C", 0.8333, 0.6667, 0.1901], ["C", 0.8333, 0.1667, 0.1901], ["Si", 1.0, 0.5, 0.2341], ["Si", 0.1667, 0.8333, 0.2341], ["Si", 0.0, 0.0, 0.2341], ["Si", 0.1667, 0.3333, 0.2341], ["Si", 0.3333, 0.6667, 0.2341], ["Si", 0.3333, 0.1667, 0.2341], ["Si", 0.5, 0.5, 0.2341], ["Si", 0.6667, 0.8333, 0.2341], ["Si", 0.5, 1.0, 0.2341], ["Si", 0.6667, 0.3333, 0.2341], ["Si", 0.8333, 0.6667, 0.2341], ["Si", 0.8333, 0.1667, 0.2341], ["C", 0.1667, 0.6667, 0.2488], ["C", 0.3333, 0.0, 0.2488], ["C", 0.1667, 0.1667, 0.2488], ["C", 0.3333, 0.5, 0.2488], ["C", 0.5, 0.8333, 0.2488], ["C", 0.5, 0.3333, 0.2488], ["C", 0.6667, 0.6667, 0.2488], ["C", 0.8333, 0.0, 0.2488], ["C", 0.6667, 0.1667, 0.2488], ["C", 0.8333, 0.5, 0.2488], ["C", 0.0, 0.8333, 0.2488], ["C", 0.0, 0.3333, 0.2488], ["H", 0.1667, 0.6667, 0.2736], ["H", 0.3333, 0.0, 0.2736], ["H", 0.1667, 0.1667, 0.2736], ["H", 0.3333, 0.5, 0.2736], ["H", 0.5, 0.8333, 0.2736], ["H", 0.5, 0.3333, 0.2736], ["H", 0.6667, 0.6667, 0.2736], ["H", 0.8333, 0.0, 0.2736], ["H", 0.6667, 0.1667, 0.2736], ["H", 0.8333, 0.5, 0.2736], ["H", 0.0, 0.8333, 0.2736], ["H", 0.0, 0.3333, 0.2736], ["O", 0.986, 0.989, 0.9593], ["O", 0.8246, 0.0228, 0.9015], ["Ta", 0.7974, 0.1835, 0.8806], ["O", 0.2233, 0.5124, 0.7233], ["N", 0.6841, 0.8877, 0.8015], ["O", 0.1567, 0.713, 0.9083], ["O", 0.529, 0.021, 0.9658], ["O", 0.9678, 0.1904, 0.8518], ["Ta", 0.693, 0.5192, 0.9342], ["O", 0.4951, 0.85, 0.7527], ["O", 0.7451, 0.9624, 0.733], ["N", 0.2016, 0.9555, 0.8377], ["N", 0.2966, 0.1411, 0.7861], ["Ta", 0.6803, 0.0198, 0.6984], ["O", 0.3156, 0.4649, 0.8988], ["O", 0.8336, 0.1559, 0.6737], ["O", 0.5132, 0.9986, 0.6751], ["O", 0.1157, 0.1679, 0.9052], ["N", 0.4211, 0.9466, 0.9192], ["O", 0.8858, 0.5742, 0.9196], ["O", 0.2557, 0.4024, 0.7899], ["O", 0.4808, 0.1956, 0.8355], ["O", 0.6593, 0.3377, 0.9612], ["Ta", 0.4423, 0.2862, 0.8688], ["Si", 0.2475, 0.5329, 0.8082], ["N", 0.9453, 0.4478, 0.7462], ["O", 0.1607, 0.8304, 0.7709], ["N", 0.4287, 0.0765, 0.7313], ["O", 0.6833, 0.0566, 0.8479], ["N", 0.3692, 0.323, 0.7305], ["Ta", 0.1537, 0.3329, 0.8746], ["O", 0.1213, 0.0173, 0.728], ["O", 0.8489, 0.195, 0.7919], ["Si", 0.4869, 0.8596, 0.9451], ["O", 0.4237, 0.9736, 0.7994], ["O", 0.1129, 0.7889, 0.9616], ["O", 0.6811, 0.6603, 0.908], ["O", 0.0116, 0.0174, 0.6732], ["N", 0.1291, 0.8472, 0.6782], ["Si", 0.1997, 0.6187, 0.7003], ["O", 0.9694, 0.6977, 0.7318], ["O", 0.3601, 0.1621, 0.961], ["O", 0.0487, 0.2364, 0.741], ["O", 0.6748, 0.177, 0.9102], ["Ta", 0.6712, 0.6808, 0.8301], ["Ta", 0.5054, 0.6301, 0.8916], ["O", 0.6124, 0.6233, 0.7897], ["Ta", 0.6347, 0.7793, 0.758], ["O", 0.9424, 0.7549, 0.7993], ["O", 0.718, 0.1847, 0.7244], ["O", 0.1892, 0.4761, 0.8432], ["O", 0.8221, 0.8018, 0.7506], ["O", 0.1434, 0.3341, 0.9605], ["Si", 0.9859, 0.6872, 0.6944], ["O", 0.6273, 0.3132, 0.6767], ["N", 0.5722, 0.3571, 0.9045], ["N", 0.0347, 0.56, 0.6813], ["O", 0.8412, 0.6634, 0.6757], ["Ta", 0.4906, 0.1585, 0.9297], ["O", 0.5218, 0.5028, 0.8536], ["O", 0.2081, 0.3553, 0.6748], ["O", 0.8603, 0.8768, 0.8413], ["O", 0.5291, 0.5044, 0.9606], ["O", 0.1449, 0.5815, 0.7909], ["Ta", 0.8709, 0.0529, 0.8154], ["O", 0.6692, 0.8586, 0.674], ["Ta", 0.0112, 0.8959, 0.7644], ["O", 0.4856, 0.758, 0.9156], ["O", 0.9954, 0.3284, 0.9073], ["Ta", 0.5168, 0.871, 0.8289], ["Si", 0.0048, 0.343, 0.9459], ["O", 0.8175, 0.6677, 0.9648], ["Ta", 0.3538, 0.9025, 0.7531], ["N", 0.3437, 0.1118, 0.8951], ["Si", 0.0438, 0.6482, 0.9372], ["Ta", 0.3646, 0.4726, 0.7061], ["Ta", 0.4652, 0.2309, 0.7061], ["Si", 0.8731, 0.5089, 0.8419], ["O", 0.6327, 0.8558, 0.9621], ["N", 0.0119, 0.0542, 0.7875], ["O", 0.8612, 0.2035, 0.9616], ["Ta", 0.8868, 0.2538, 0.7498], ["O", 0.8572, 0.4777, 0.8047], ["O", 0.8278, 0.3626, 0.8608], ["O", 0.5194, 0.6339, 0.7291], ["O", 0.3295, 0.6563, 0.6743], ["O", 0.0249, 0.8739, 0.8906], ["Si", 0.3464, 0.0655, 0.8143], ["Ta", 0.2767, 0.8992, 0.8894], ["O", 0.249, 0.761, 0.7213], ["O", 0.7889, 0.6026, 0.8481], ["Ta", 0.9942, 0.5988, 0.7735], ["O", 0.3963, 0.6875, 0.8077], ["N", 0.5686, 0.7567, 0.856], ["Ta", 0.215, 0.2358, 0.7657], ["N", 0.3087, 0.1434, 0.6763], ["O", 0.347, 0.7284, 0.9642], ["O", 0.0349, 0.6483, 0.849], ["Si", 0.1422, 0.0067, 0.6907], ["O", 0.4993, 0.497, 0.6737], ["Ta", 0.0111, 0.8165, 0.8447], ["O", 0.3793, 0.8636, 0.8583], ["O", 0.2606, 0.2656, 0.8539], ["N", 0.0225, 0.5028, 0.9596], ["Ta", 0.9714, 0.9924, 0.9154]]}, "structure_after_r2scan": {"lattice_angstrom": [[9.228, 5.328, 0.0], [-9.228, 5.328, 0.0], [0.0, 0.0, 43.022]], "sites_fractional": [["Si", 0.0055, 0.5051, 0.6401], ["Si", 0.1615, 0.8337, 0.6377], ["Si", 0.9986, 0.0006, 0.6355], ["Si", 0.1757, 0.3348, 0.6384], ["Si", 0.3343, 0.6652, 0.6353], ["Si", 0.3296, 0.1628, 0.6361], ["Si", 0.5005, 0.499, 0.6357], ["Si", 0.6662, 0.8336, 0.6371], ["Si", 0.4994, 0.9971, 0.6369], ["Si", 0.6613, 0.3283, 0.6385], ["Si", 0.833, 0.6648, 0.6375], ["Si", 0.833, 0.1646, 0.6373], ["C", 0.1674, 0.6687, 0.6229], ["C", 0.3322, 0.9972, 0.6228], ["C", 0.1664, 0.1665, 0.6217], ["C", 0.3356, 0.5005, 0.6212], ["C", 0.4997, 0.832, 0.622], ["C", 0.498, 0.3307, 0.6224], ["C", 0.668, 0.6668, 0.6232], ["C", 0.8327, 0.9996, 0.6221], ["C", 0.6664, 0.1659, 0.6228], ["C", 0.8328, 0.4961, 0.6246], ["C", 0.9966, 0.8319, 0.6216], ["C", 0.0036, 0.335, 0.6258], ["Si", 0.1665, 0.6673, 0.5788], ["Si", 0.3328, 0.9988, 0.5786], ["Si", 0.1668, 0.1671, 0.5783], ["Si", 0.3336, 0.4997, 0.5781], ["Si", 0.4999, 0.8331, 0.5783], ["Si", 0.4994, 0.3324, 0.5785], ["Si", 0.6673, 0.6672, 0.5787], ["Si", 0.8331, 0.9997, 0.5784], ["Si", 0.6666, 0.1668, 0.5788], ["Si", 0.8334, 0.4987, 0.5795], ["Si", 0.9991, 0.8328, 0.5783], ["Si", 0.0008, 0.3341, 0.5798], ["C", 0.1667, 0.5, 0.5639], ["C", 0.3333, 0.8333, 0.5639], ["C", 0.1667, 1.0, 0.5639], ["C", 0.3333, 0.3333, 0.5639], ["C", 0.5, 0.6667, 0.5639], ["C", 0.5, 0.1667, 0.5639], ["C", 0.6667, 0.5, 0.5639], ["C", 0.8333, 0.8333, 0.5639], ["C", 0.6667, 1.0, 0.5639], ["C", 0.8333, 0.3333, 0.5639], ["C", 0.0, 0.6667, 0.5639], ["C", 0.0, 0.1667, 0.5639], ["Si", 0.1667, 0.5, 0.5199], ["Si", 0.3333, 0.8333, 0.5199], ["Si", 0.1667, 1.0, 0.5199], ["Si", 0.3333, 0.3333, 0.5199], ["Si", 0.5, 0.6667, 0.5199], ["Si", 0.5, 0.1667, 0.5199], ["Si", 0.6667, 0.5, 0.5199], ["Si", 0.8333, 0.8333, 0.5199], ["Si", 0.6667, 1.0, 0.5199], ["Si", 0.8333, 0.3333, 0.5199], ["Si", 0.0, 0.6667, 0.5199], ["Si", 0.0, 0.1667, 0.5199], ["C", 0.1667, 0.6667, 0.5053], ["C", 0.3333, 0.0, 0.5053], ["C", 0.1667, 0.1667, 0.5053], ["C", 0.3333, 0.5, 0.5053], ["C", 0.5, 0.8333, 0.5053], ["C", 0.5, 0.3333, 0.5053], ["C", 0.6667, 0.6667, 0.5053], ["C", 0.8333, 0.0, 0.5053], ["C", 0.6667, 0.1667, 0.5053], ["C", 0.8333, 0.5, 0.5053], ["C", 0.0, 0.8333, 0.5053], ["C", 0.0, 0.3333, 0.5053], ["Si", 0.1667, 0.6667, 0.4614], ["Si", 0.3333, 0.0, 0.4614], ["Si", 0.1667, 0.1667, 0.4614], ["Si", 0.3333, 0.5, 0.4614], ["Si", 0.5, 0.8333, 0.4614], ["Si", 0.5, 0.3333, 0.4614], ["Si", 0.6667, 0.6667, 0.4614], ["Si", 0.8333, 0.0, 0.4614], ["Si", 0.6667, 0.1667, 0.4614], ["Si", 0.8333, 0.5, 0.4614], ["Si", 0.0, 0.8333, 0.4614], ["Si", 0.0, 0.3333, 0.4614], ["C", 1.0, 0.5, 0.4469], ["C", 0.1667, 0.8333, 0.4469], ["C", 0.0, 0.0, 0.4469], ["C", 0.1667, 0.3333, 0.4469], ["C", 0.3333, 0.6667, 0.4469], ["C", 0.3333, 0.1667, 0.4469], ["C", 0.5, 0.5, 0.4469], ["C", 0.6667, 0.8333, 0.4469], ["C", 0.5, 1.0, 0.4469], ["C", 0.6667, 0.3333, 0.4469], ["C", 0.8333, 0.6667, 0.4469], ["C", 0.8333, 0.1667, 0.4469], ["Si", 1.0, 0.5, 0.4029], ["Si", 0.1667, 0.8333, 0.4029], ["Si", 0.0, 0.0, 0.4029], ["Si", 0.1667, 0.3333, 0.4029], ["Si", 0.3333, 0.6667, 0.4029], ["Si", 0.3333, 0.1667, 0.4029], ["Si", 0.5, 0.5, 0.4029], ["Si", 0.6667, 0.8333, 0.4029], ["Si", 0.5, 1.0, 0.4029], ["Si", 0.6667, 0.3333, 0.4029], ["Si", 0.8333, 0.6667, 0.4029], ["Si", 0.8333, 0.1667, 0.4029], ["C", 0.1667, 0.6667, 0.3882], ["C", 0.3333, 0.0, 0.3882], ["C", 0.1667, 0.1667, 0.3882], ["C", 0.3333, 0.5, 0.3882], ["C", 0.5, 0.8333, 0.3882], ["C", 0.5, 0.3333, 0.3882], ["C", 0.6667, 0.6667, 0.3882], ["C", 0.8333, 0.0, 0.3882], ["C", 0.6667, 0.1667, 0.3882], ["C", 0.8333, 0.5, 0.3882], ["C", 0.0, 0.8333, 0.3882], ["C", 0.0, 0.3333, 0.3882], ["H", 0.1667, 0.6667, 0.3633], ["H", 0.3333, 0.0, 0.3633], ["H", 0.1667, 0.1667, 0.3633], ["H", 0.3333, 0.5, 0.3633], ["H", 0.5, 0.8333, 0.3633], ["H", 0.5, 0.3333, 0.3633], ["H", 0.6667, 0.6667, 0.3633], ["H", 0.8333, 0.0, 0.3633], ["H", 0.6667, 0.1667, 0.3633], ["H", 0.8333, 0.5, 0.3633], ["H", 0.0, 0.8333, 0.3633], ["H", 0.0, 0.3333, 0.3633], ["Si", 0.0035, 0.4993, 0.0001], ["Si", 0.1556, 0.8222, 0.9988], ["Si", 0.9968, 0.9969, 0.9985], ["Si", 0.1659, 0.3334, 0.9987], ["Si", 0.335, 0.6748, 0.0007], ["Si", 0.3372, 0.1638, 0.9985], ["Si", 0.5042, 0.501, 0.9981], ["Si", 0.6612, 0.8366, 0.9996], ["Si", 0.5027, 0.0023, 0.0032], ["Si", 0.6663, 0.3332, 0.0001], ["Si", 0.8292, 0.6674, 0.0014], ["Si", 0.8362, 0.1706, 0.9999], ["C", 0.1653, 0.6654, 0.0153], ["C", 0.328, 0.9939, 0.0135], ["C", 0.1679, 0.1656, 0.0117], ["C", 0.3348, 0.502, 0.0118], ["C", 0.5, 0.8357, 0.0169], ["C", 0.4994, 0.3325, 0.0142], ["C", 0.6637, 0.6696, 0.0146], ["C", 0.8331, 0.0012, 0.0132], ["C", 0.6699, 0.1704, 0.0152], ["C", 0.8343, 0.5, 0.0141], ["C", 0.9979, 0.8339, 0.0146], ["C", 0.0019, 0.3337, 0.0153], ["Si", 0.1663, 0.6666, 0.0587], ["Si", 0.3313, 0.9981, 0.0581], ["Si", 0.167, 0.1663, 0.0574], ["Si", 0.3338, 0.5003, 0.0574], ["Si", 0.5, 0.8334, 0.0595], ["Si", 0.4998, 0.3332, 0.0581], ["Si", 0.6655, 0.6673, 0.0583], ["Si", 0.8332, 1.0, 0.0579], ["Si", 0.668, 0.1679, 0.0588], ["Si", 0.8334, 0.4995, 0.0583], ["Si", 0.9998, 0.8338, 0.0584], ["Si", 0.0004, 0.3336, 0.0587], ["C", 0.1667, 0.5, 0.073], ["C", 0.3333, 0.8333, 0.073], ["C", 0.1667, 1.0, 0.073], ["C", 0.3333, 0.3333, 0.073], ["C", 0.5, 0.6667, 0.073], ["C", 0.5, 0.1667, 0.073], ["C", 0.6667, 0.5, 0.073], ["C", 0.8333, 0.8333, 0.073], ["C", 0.6667, 1.0, 0.073], ["C", 0.8333, 0.3333, 0.073], ["C", 0.0, 0.6667, 0.073], ["C", 0.0, 0.1667, 0.073], ["Si", 0.1667, 0.5, 0.117], ["Si", 0.3333, 0.8333, 0.117], ["Si", 0.1667, 1.0, 0.117], ["Si", 0.3333, 0.3333, 0.117], ["Si", 0.5, 0.6667, 0.117], ["Si", 0.5, 0.1667, 0.117], ["Si", 0.6667, 0.5, 0.117], ["Si", 0.8333, 0.8333, 0.117], ["Si", 0.6667, 1.0, 0.117], ["Si", 0.8333, 0.3333, 0.117], ["Si", 0.0, 0.6667, 0.117], ["Si", 0.0, 0.1667, 0.117], ["C", 0.1667, 0.6667, 0.1317], ["C", 0.3333, 0.0, 0.1317], ["C", 0.1667, 0.1667, 0.1317], ["C", 0.3333, 0.5, 0.1317], ["C", 0.5, 0.8333, 0.1317], ["C", 0.5, 0.3333, 0.1317], ["C", 0.6667, 0.6667, 0.1317], ["C", 0.8333, 0.0, 0.1317], ["C", 0.6667, 0.1667, 0.1317], ["C", 0.8333, 0.5, 0.1317], ["C", 0.0, 0.8333, 0.1317], ["C", 0.0, 0.3333, 0.1317], ["Si", 0.1667, 0.6667, 0.1756], ["Si", 0.3333, 0.0, 0.1756], ["Si", 0.1667, 0.1667, 0.1756], ["Si", 0.3333, 0.5, 0.1756], ["Si", 0.5, 0.8333, 0.1756], ["Si", 0.5, 0.3333, 0.1756], ["Si", 0.6667, 0.6667, 0.1756], ["Si", 0.8333, 0.0, 0.1756], ["Si", 0.6667, 0.1667, 0.1756], ["Si", 0.8333, 0.5, 0.1756], ["Si", 0.0, 0.8333, 0.1756], ["Si", 0.0, 0.3333, 0.1756], ["C", 1.0, 0.5, 0.1901], ["C", 0.1667, 0.8333, 0.1901], ["C", 0.0, 0.0, 0.1901], ["C", 0.1667, 0.3333, 0.1901], ["C", 0.3333, 0.6667, 0.1901], ["C", 0.3333, 0.1667, 0.1901], ["C", 0.5, 0.5, 0.1901], ["C", 0.6667, 0.8333, 0.1901], ["C", 0.5, 1.0, 0.1901], ["C", 0.6667, 0.3333, 0.1901], ["C", 0.8333, 0.6667, 0.1901], ["C", 0.8333, 0.1667, 0.1901], ["Si", 1.0, 0.5, 0.2341], ["Si", 0.1667, 0.8333, 0.2341], ["Si", 0.0, 0.0, 0.2341], ["Si", 0.1667, 0.3333, 0.2341], ["Si", 0.3333, 0.6667, 0.2341], ["Si", 0.3333, 0.1667, 0.2341], ["Si", 0.5, 0.5, 0.2341], ["Si", 0.6667, 0.8333, 0.2341], ["Si", 0.5, 1.0, 0.2341], ["Si", 0.6667, 0.3333, 0.2341], ["Si", 0.8333, 0.6667, 0.2341], ["Si", 0.8333, 0.1667, 0.2341], ["C", 0.1667, 0.6667, 0.2488], ["C", 0.3333, 0.0, 0.2488], ["C", 0.1667, 0.1667, 0.2488], ["C", 0.3333, 0.5, 0.2488], ["C", 0.5, 0.8333, 0.2488], ["C", 0.5, 0.3333, 0.2488], ["C", 0.6667, 0.6667, 0.2488], ["C", 0.8333, 0.0, 0.2488], ["C", 0.6667, 0.1667, 0.2488], ["C", 0.8333, 0.5, 0.2488], ["C", 0.0, 0.8333, 0.2488], ["C", 0.0, 0.3333, 0.2488], ["H", 0.1667, 0.6667, 0.2736], ["H", 0.3333, 0.0, 0.2736], ["H", 0.1667, 0.1667, 0.2736], ["H", 0.3333, 0.5, 0.2736], ["H", 0.5, 0.8333, 0.2736], ["H", 0.5, 0.3333, 0.2736], ["H", 0.6667, 0.6667, 0.2736], ["H", 0.8333, 0.0, 0.2736], ["H", 0.6667, 0.1667, 0.2736], ["H", 0.8333, 0.5, 0.2736], ["H", 0.0, 0.8333, 0.2736], ["H", 0.0, 0.3333, 0.2736], ["O", 0.9847, 0.9815, 0.9599], ["O", 0.8199, 0.0087, 0.9015], ["Ta", 0.7946, 0.1665, 0.8801], ["O", 0.2284, 0.5037, 0.7227], ["N", 0.6784, 0.8816, 0.7983], ["O", 0.1537, 0.7014, 0.9083], ["O", 0.5257, 0.0111, 0.9653], ["O", 0.9658, 0.1745, 0.8517], ["Ta", 0.6897, 0.5063, 0.9343], ["O", 0.5222, 0.8622, 0.7415], ["O", 0.7798, 0.9759, 0.733], ["N", 0.2006, 0.9303, 0.8388], ["N", 0.268, 0.0895, 0.7837], ["Ta", 0.6653, 0.0002, 0.7008], ["O", 0.3099, 0.4511, 0.899], ["O", 0.8163, 0.1431, 0.6752], ["O", 0.509, 0.9955, 0.6752], ["O", 0.1111, 0.1523, 0.9056], ["N", 0.4279, 0.9323, 0.9184], ["O", 0.883, 0.5628, 0.9195], ["O", 0.2674, 0.3856, 0.7902], ["O", 0.4695, 0.1751, 0.8332], ["O", 0.6595, 0.3293, 0.9611], ["Ta", 0.437, 0.2631, 0.8683], ["Si", 0.2493, 0.5146, 0.8072], ["N", 0.9422, 0.417, 0.7446], ["O", 0.1652, 0.801, 0.7704], ["N", 0.4149, 0.0574, 0.7308], ["O", 0.68, 0.036, 0.8477], ["N", 0.3758, 0.3114, 0.7311], ["Ta", 0.1515, 0.3172, 0.8748], ["O", 0.1219, 0.0017, 0.728], ["O", 0.8543, 0.1819, 0.791], ["Si", 0.4896, 0.8469, 0.945], ["O", 0.4239, 0.9543, 0.7981], ["O", 0.1117, 0.7807, 0.9614], ["O", 0.6775, 0.6422, 0.9063], ["O", 0.0129, 0.0107, 0.6736], ["N", 0.1303, 0.8386, 0.6781], ["Si", 0.2002, 0.6059, 0.6992], ["O", 0.9687, 0.6752, 0.7314], ["O", 0.3609, 0.1527, 0.9608], ["O", 0.0611, 0.2213, 0.7416], ["O", 0.6739, 0.1664, 0.9094], ["Ta", 0.667, 0.6565, 0.8294], ["Ta", 0.5012, 0.613, 0.8907], ["O", 0.6227, 0.6166, 0.7882], ["Ta", 0.659, 0.7822, 0.7564], ["O", 0.9513, 0.7444, 0.7999], ["O", 0.7048, 0.1662, 0.7267], ["O", 0.1949, 0.4594, 0.8425], ["O", 0.8396, 0.7973, 0.7515], ["O", 0.1418, 0.3266, 0.9605], ["Si", 0.9878, 0.677, 0.6938], ["O", 0.6291, 0.3083, 0.6765], ["N", 0.5625, 0.3412, 0.9051], ["N", 0.0357, 0.5503, 0.6806], ["O", 0.8435, 0.6573, 0.6757], ["Ta", 0.49, 0.1449, 0.93], ["O", 0.5165, 0.4803, 0.8533], ["O", 0.214, 0.3498, 0.6753], ["O", 0.851, 0.8526, 0.839], ["O", 0.5297, 0.4983, 0.9606], ["O", 0.1342, 0.5451, 0.7901], ["Ta", 0.8703, 0.0382, 0.8152], ["O", 0.6625, 0.848, 0.6749], ["Ta", 0.034, 0.889, 0.7668], ["O", 0.49, 0.7425, 0.9158], ["O", 0.993, 0.315, 0.9072], ["Ta", 0.5157, 0.8532, 0.8271], ["Si", 0.0031, 0.334, 0.9459], ["O", 0.816, 0.6585, 0.9642], ["Ta", 0.3608, 0.8866, 0.7514], ["N", 0.3414, 0.0906, 0.8947], ["Si", 0.0408, 0.6382, 0.9374], ["Ta", 0.3739, 0.4667, 0.7071], ["Ta", 0.4673, 0.2168, 0.7056], ["Si", 0.8701, 0.4882, 0.8397], ["O", 0.6357, 0.8495, 0.9623], ["N", 0.0121, 0.0411, 0.7888], ["O", 0.8593, 0.1965, 0.9617], ["Ta", 0.8842, 0.2219, 0.7482], ["O", 0.853, 0.4613, 0.8024], ["O", 0.8246, 0.3422, 0.8588], ["O", 0.5285, 0.6255, 0.7301], ["O", 0.3312, 0.6506, 0.6737], ["O", 0.0095, 0.8569, 0.8901], ["Si", 0.337, 0.038, 0.8133], ["Ta", 0.2827, 0.882, 0.889], ["O", 0.2483, 0.7465, 0.7205], ["O", 0.7839, 0.5784, 0.8471], ["Ta", 0.992, 0.5716, 0.7707], ["O", 0.3926, 0.6736, 0.8041], ["N", 0.5627, 0.7341, 0.8541], ["Ta", 0.2177, 0.2218, 0.765], ["N", 0.3095, 0.136, 0.6767], ["O", 0.3483, 0.7182, 0.9639], ["O", 0.03, 0.6265, 0.8485], ["Si", 0.1425, 0.9972, 0.6906], ["O", 0.5026, 0.494, 0.6738], ["Ta", 0.0072, 0.7955, 0.8453], ["O", 0.3806, 0.8423, 0.8575], ["O", 0.256, 0.2438, 0.8549], ["N", 0.0217, 0.4943, 0.9595], ["Ta", 0.9652, 0.9773, 0.916]]}, "definitions": "The barrier for holes is the channel's valence edge less the insulator's, and that for electrons is the insulator's conduction edge less the channel's. By our own rule, the glass's valence edge passes over one filled level for every 20 anions, which in oxides usually puts it 0.2 to 0.7 eV under the highest, and with nitrogen can put it further. Its conduction edge passes over up to as many empty levels that are spread over fewer than ten atoms.", "run_times": ["r²SCAN and HSE06 on the channel's crystal (8 atoms): 8 s on 16 vCPUs (Intel Xeon).", "melt, quench and vibrations of the glass with PET-MAD, 6 runs (104 atoms): 2,052 to 2,814 s each on 4 vCPUs (AMD EPYC).", "r²SCAN relaxation of the glass in the DFT code, 6 runs (104 atoms): 312 to 762 s each on 16 vCPUs (Intel Xeon).", "levels of the glass in the DFT code, once with HSE06 and twice with dielectric-dependent PBE0, 6 runs (104 atoms): 174 to 1,198 s each on 16 vCPUs (AMD EPYC, Intel Xeon).", "melt and quench of the insulator on the channel with PET-MAD, 10 runs (273 atoms): 737 to 3,133 s each on 16 vCPUs (AMD EPYC, Intel Xeon).", "r²SCAN relaxation of the stack in the DFT code, 10 runs (369 atoms): 167 to 811 s each on 16 vCPUs (Intel Xeon)."]}